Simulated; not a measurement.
{"formula": "Sr4Ta2O9", "space_group": "P6_3/m", "property": "doping limits", "method": {"name": "r²SCAN supercells of the charged native defects, at one k-point, corrected for their size, and set against HSE06's band edges", "program": "VASP 6.6.1, with our DFT code for the band edges and the permittivity, and pydefect 0.10.1 for the correction", "known_error": "Where two crystals' limits differed by 0.75 eV or more, the one with the lower value had reached the higher measured carrier density in 26 of 26 p-type pairs, mostly against three oxides, and 36 of 47 n-type ones, and in wide gaps the limits can be too hopeful by 0.7 eV or more."}, "notes": ["The limits are from vacancies of Sr, Ta and O; interstitial Sr, Ta and O; the antisites O on Sr, O on Ta, Sr on O, Ta on O, Ta on Sr and Sr on Ta. Net charges are in brackets, with any spin. With its electrons paired, each is taken at its usual charges, or, if it has none, at growing charges of both signs, up to one that is too great for it, and beyond 4 only as far as its ions' full charges lead. Unpaired electrons are tried where one of those states has a level for them. A listed state needn't be the defect's stable one anywhere in the gap, and at a high charge may include carriers that the host traps beside it. The supercell has 90 atoms, and its images lie 10.2 Å apart. There, at one mean-value k-point, away from Γ, VASP relaxed 110 defect structures with PBEsol, and then, with r²SCAN, each defect's best at each charge that it held. A relaxation stops, often at its first step in the second functional, once it is predicted to gain under 4 meV more in the first or 8 meV in the second, and that gain is counted. One that runs out of steps may have up to 50 meV left. The size correction (after Kumagai and Oba) uses a static permittivity of 15 to 24 by axis.", "A limit is the Fermi level at which the first of these native defects costs nothing, and says nothing of whether a dopant dissolves or is shallow.", "The remaining notes are on the crystal's structure and ground state.", "In a wide-gap oxide of Ti, V, Nb, Ta, Mo or W, the gap in r²SCAN is typically 0 to 15% below the measured edge of absorption, by our tests."], "caution": "Some of these results are doubtful; see the notes after them.", "values": {"host_band_gap_eV": 5.89, "p_type_limit_above_valence_band_eV": null, "n_type_limit_below_conduction_band_eV": 0.74, "growth_for_these_limits": "the best for each doping", "are_only_lower_bounds": true}, "structure": {"cell": {"a": 5.885, "c": 15.69}, "sites": [["Sr", "2a", 0, 0, 0.25], ["Sr", "2b", 0, 0, 0], ["Sr", "4f", "1/3", "2/3", 0.1375], ["Ta", "4f", "1/3", "2/3", 0.6548], ["O", "6h", 0.4495, 0.04, 0.25], ["O", "12i", 0.0823, 0.3506, 0.6029]], "relaxed_in": "r²SCAN", "starting_structure": "a calculated one from the Alexandria database"}, "ground_state": {"method": "r²SCAN", "program": "our DFT code", "energy_above_hull_meV_per_atom": 7, "magnetic_order": "none"}, "notes_on_the_results": {"notes": ["Aligned by the mean electrostatic potential, HSE06's valence-band top lies 0.75 eV below r²SCAN's, and its conduction-band bottom 0.26 eV above r²SCAN's, whose gap is 4.88 eV with the supercell's settings. These values leave out spin–orbit coupling, which narrows the ground state's gap by 0.03 eV. HSE06 can make a gap this wide too narrow, and both limits too hopeful. In our tests the limits were up to 0.7 eV too hopeful in main-group oxides and nitrides, and the gaps fell shortest in salts, while those of titanates and a tantalate were about right. The chemical potentials are bounded by the crystal's competing phases, calculated in our DFT code with r²SCAN at 0 K, and by O₂ at 1000 K and 1 bar, with free energies from CODATA and the NIST-JANAF tables. Any lower form of its own formula is ignored.", "p-type limit: not settled, since the whole cell rearranged around one form of Ta on Sr (3+), which might pin first. The structures that did settle put it at 1.26 eV or more, counted from the valence-band top into the gap. With the Fermi level at that value, Ta on Sr (3+) costs nothing. This is with chemical potentials, counted from the elements at 0 K, of −4.96 eV for Sr, −9.64 eV for Ta and −1.10 eV for O, in equilibrium with O₂ gas at 1000 K and 1 bar, solid Sr₆Ta₂O₁₁ (structure by analogy) and solid Sr₅Ta₄O₁₅ from the Materials Project. The limit depends on how stable solid Sr₆Ta₂O₁₁ really is, for which only a predicted structure was used.", "In that growth, with the Fermi level at the valence-band top, the formation energies, in the order in which the donors would pin it, are −3.78 eV for Ta on Sr (3+), −2.36 eV for interstitial Sr (2+), −4.07 eV for Sr on O (4+), −1.97 eV for the O vacancy (2+), −1.42 eV for Sr on O (3+, spin 1/2), 0.44 eV for Ta on Sr (2+, spin 1/2), 3.31 eV for Ta on O (4+, spin 1/2), 1.96 eV for Sr on O (2+), 1.34 eV for the O vacancy (+, spin 1/2), 1.93 eV for interstitial Sr (+, spin 1/2), 4.15 eV for O on Sr (2+), 6.68 eV for Ta on O (3+, spin 1), 4.40 eV for O on Sr (+, spin 1/2), 10.52 eV for Ta on O (2+, spin 1/2), 5.68 eV for O on Ta (+, spin 1), 6.59 eV for Sr on O (+, spin 1/2) and 16.01 eV for Ta on O (+). For interstitial Ta (5+), O on Sr (4+), a lower form of Ta on O (+), Ta on O (5+) and Ta on O (7+) there is only a rough estimate from PBEsol, by which each would pin the Fermi level later. Ta on Sr (3+) has 6 O at 2.04 Å, where Sr had 6 O at 2.47 Å.", "n-type limit: 0.74 eV, counted from the conduction-band bottom into the gap. With the Fermi level there, interstitial O (2−) costs nothing. This is in the growth that favours n-type doping most, with chemical potentials, counted from the elements at 0 K, of −1.11 eV for Sr, 0.00 eV for Ta and −4.96 eV for O, in equilibrium with elemental Ta, solid Sr₆Ta₂O₁₁ (structure by analogy) and solid Sr₅Ta₄O₁₅ from the Materials Project. The limit depends on how stable solid Sr₆Ta₂O₁₁ really is, for which only a predicted structure was used.", "In that growth, with the Fermi level at the conduction-band bottom, the formation energies, in the order in which the acceptors would pin it, are −1.48 eV for interstitial O (2−), −1.32 eV for the Sr vacancy (2−), −1.35 eV for O on Sr (4−), −0.94 eV for Sr on Ta (3−), −0.24 eV for the Ta vacancy (5−), 2.01 eV for O on Ta (7−), 1.29 eV for O on Sr (3−, spin 1/2), 2.30 eV for the Ta vacancy (4−, spin 1/2), 3.86 eV for O on Ta (6−, spin 1/2), 4.27 eV for O on Ta (5−), 2.74 eV for Sr on Ta (2−, spin 1/2), 3.02 eV for Sr on O (2−), 6.73 eV for O on Ta (4−, spin 1/2), 1.88 eV for interstitial O (−, spin 1/2), 3.98 eV for O on Sr (2−), 4.77 eV for Ta on O (2−, spin 1/2), 9.13 eV for O on Ta (3−), 3.96 eV for the Sr vacancy (−, spin 1/2), 5.51 eV for Ta on O (−), 12.11 eV for O on Ta (2−, spin 1/2), 9.15 eV for O on Sr (−, spin 1/2) and 15.61 eV for O on Ta (−). For Sr on O (−) and Ta on O (3−) there is only a rough estimate from PBEsol, by which each would pin the Fermi level later. Interstitial O (2−) has 1 Ta at 1.94 Å and 1 Sr at 2.43 Å, and one O atom has moved 0.8 Å away from it.", "O on Ta (3+) and O on Ta (2+) are left out, since each doesn't hold that charge here, and takes electrons from the valence band or from distant atoms. Sr on O (4−) and Sr on O (3−) are left out, since each doesn't hold that charge here, and gives electrons to the conduction band or to distant atoms. Whether a defect holds a charge was tested only in PBEsol or r²SCAN, so a state that is left out might be held with the Fermi level between r²SCAN's band edge and HSE06's. One of the runs for each of O on Sr (2+), O on Ta (+, spin 1), Ta on O (5+), O on Sr (4−), O on Ta (5−) and O on Ta (4−, spin 1/2) gave no usable energy, so a cheaper form may have been missed. A hole or an electron in a wide orbital that is made of a band's own states is taken to move with that band's edge from r²SCAN to HSE06. The formation energies above include that change, which is 0.75 eV for the Sr vacancy (−, spin 1/2) and 0.75 eV for O on Sr (−, spin 1/2).", "A self-trapped electron in the perfect crystal, which isn't counted here, costs nothing with the Fermi level 0.85 eV below the conduction-band bottom, so by this method it pins the Fermi level there first.", "The remaining notes are on the crystal's structure and ground state.", "The crystal lies 7 meV per atom above another structure of this formula, one from Alexandria in space group P2_1/c."]}, "run_times": {"this_property": ["Our DFT code, HSE06 single point with band energies (30 atoms, 32 k-points, bands at 2 k-points): 2.7 min on 16 vCPUs (AMD EPYC).", "Our DFT code, r²SCAN single point with band energies (30 atoms, 50 k-points, bands at 4 k-points): 17 s on 4 vCPUs (AMD EPYC).", "Our DFT code, r²SCAN DFPT Γ-point phonons, permittivity and Born charges with their ground state (30 atoms, 32 k-points, further k-points of its own for the field's response): 62 s on 16 vCPUs (AMD EPYC).", "pydefect, finite-size charge corrections, 142 runs: 2 to 4 s each on 4 vCPUs, summing to 6.0 min.", "Its runs, timed or not, include those on the perfect crystal, and any on an element, but not those behind its hull of competing phases."]}}